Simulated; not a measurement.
{"formula": "Cs2PtBr4", "space_group": "P4/mmm", "property": "effective masses", "method": {"name": "r²SCAN+rVV10 without spin–orbit coupling or phonons, as the bare bands' conductivity masses, averaged over each edge's carriers at 300 K", "program": "The DFT code and BoltzTraP2 26.3.1", "known_error": "We have no test on bands as narrow as its holes', whose masses depend strongly on the functional, and whose real carriers often hop as small polarons, while in our tests the electrons' masses of 12 semiconductors were 8% off HSE06's."}, "notes": ["A carrier's mass is the harmonic mean over directions.", "The distance to the next band is the least at one k-point, among the states within 0.1 eV of the edge.", "Spin–orbit coupling on its heavy atoms can change the masses markedly.", "Spin–orbit coupling splits a degenerate valence top, and can make the holes' density-of-states mass lighter.", "The remaining notes are on the crystal's structure and ground state.", "In our tests on compounds of Rh, Ir, Pd, Pt or Au with oxygen or a halogen, the gap in r²SCAN+rVV10 was typically 30 to 50% narrower than HSE06's, which may itself be too wide.", "With spin–orbit coupling a gap in r²SCAN+rVV10 is usually too narrow, so it needn't be nearer the real one than the gap without."], "structure": {"cell": {"a": 7.59, "c": 4.9}, "sites": [["Cs", "2e", 0, 0.5, 0.5], ["Pt", "1a", 0, 0, 0], ["Br", "4j", 0.2286, 0.2286, 0]], "relaxed_in": "r²SCAN+rVV10", "starting_structure": "a calculated one, made by putting other elements into a structure from the Materials Project or the Crystallography Open Database and relaxing it with the learned potential PET-OMat"}, "values": {"electron_mass_mₑ": 0.87, "electron_masses_by_direction_mₑ": {"in the ab plane": 0.59, "along c": 13}, "electron_density_of_states_mass_mₑ": 1.5, "effective_density_of_conduction_states_at_300_K_per_cm3": 4.5e+19, "conduction_bottom_at": "M", "distance_to_the_next_conduction_band_eV": 2.93, "hole_mass_mₑ": 9.7, "hole_masses_by_direction_mₑ": {"in the ab plane": 14, "along c": 6.0}, "hole_density_of_states_mass_mₑ": 12, "effective_density_of_valence_states_at_300_K_per_cm3": 9.9e+20, "valence_top_at": "M", "distance_to_the_next_valence_band_eV": 0.0}, "ground_state": {"method": "r²SCAN+rVV10", "program": "dft", "energy_above_hull_meV_per_atom": 68, "magnetic_order": "none"}, "notes_on_the_results": {"notes": ["Two bands meet at the valence top, to within 5 meV."]}, "run_times": {"this_property": ["r²SCAN+rVV10 single point with band energies (7 atoms, 45 k-points, bands at 30 k-points): 11 s on 4 vCPUs (Intel Xeon).", "r²SCAN+rVV10 single point with band energies, 4 runs (7 atoms, 45 k-points): from 5 s (bands at 123 k-points) to 12 s (bands at 320 k-points) on 16 vCPUs, summing to 32 s.", "BoltzTraP2, band interpolation and Boltzmann transport (7 atoms, 5 bands, 269 irreducible k-points): 3 s on 4 vCPUs (Intel Xeon).", "Together these used 9.5 vCPU-minutes."]}}